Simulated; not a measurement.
{"formula": "Tl2Ge2S5", "space_group": "C2/c", "property": "band gap", "method": {"name": "HSE06, without phonons or spin–orbit coupling, but for the values that name the coupling", "program": "dft", "known_error": "In our tests on 150 semiconductors to which it gave 1 to 4 eV, HSE06 missed the measured gap by 0.3 eV on average, and was up to about 1 eV too narrow in ionic ones."}, "notes": ["HSE06's band edges were sought on its k-mesh, at points where the ground state's bands lie at or near their edges, and where its own levels pointed to a narrower gap. So a place that symmetry doesn't fix is usually taken from those bands, and is only rough.", "The change that spin–orbit coupling makes to the gap is from HSE06 made self-consistent with it.", "In our tests on 16 gaps under 4 eV, HSE06 with the coupling was 0.2 eV narrower than measured on average, and it can be 1 eV narrower in an ionic crystal.", "Coordinates of k are in the reciprocal axes of the conventional cell."], "caution": "The crystal's structure or ground state is in some doubt; see the notes after the results.", "structure": {"cell": {"a": 14.975, "b": 14.955, "c": 8.754, "beta": 107.13}, "sites": [["Tl", "8f", 0.1375, 0.0637, 0.1087], ["Tl", "8f", 0.1705, 0.3697, 0.394], ["Ge", "8f", 0.0678, 0.2027, 0.6125], ["Ge", "8f", 0.1076, 0.3736, 0.9104], ["S", "4e", 0, 0.5368, 0.25], ["S", "4e", 0, 0.8894, 0.25], ["S", "8f", 0.0438, 0.2849, 0.0554], ["S", "8f", 0.1205, 0.1221, 0.4572], ["S", "8f", 0.18, 0.2873, 0.7714], ["S", "8f", 0.2139, 0.4535, 0.0718]], "relaxed_in": "r²SCAN+rVV10", "starting_structure": "a measured one from the Crystallography Open Database"}, "values": {"band_gap_eV": 2.77, "gap_type": "indirect", "valence_top_at": "near k = (0.13, 0, 0.28)", "conduction_bottom_at": "zone-boundary point k = (0.5, 0.5, −0.5)", "least_direct_gap_eV": 2.94, "least_direct_gap_at": "Γ", "band_gap_with_spin_orbit_eV": 2.69, "least_direct_gap_with_spin_orbit_eV": 2.87}, "measured": ["Measured on Tl2Ge2S5 (phase not stated): band gap 2.6 eV."], "ground_state": {"method": "r²SCAN+rVV10", "program": "dft", "energy_above_hull_meV_per_atom": 0, "band_gap_eV": 2.26, "band_gap_with_spin_orbit_eV": 2.19, "magnetic_order": "none"}, "notes_on_the_results": {"notes": ["The remaining notes are on the crystal's structure and ground state.", "Learned potentials relaxed some other structures of this formula and put them higher, and DFT didn't calculate them, so one may still be lower."]}, "run_times": {"this_property": ["HSE06 single point with band energies, 2 runs (36 atoms, 9 k-points): 28 s (bands at 2 k-points) and 55 s (bands at 9 k-points) on 32 vCPUs (AMD EPYC).", "HSE06+SOC single point with band energies (36 atoms, 9 k-points, bands at 2 k-points): 3.6 min on 32 vCPUs (AMD EPYC).", "Together these used 2.7 vCPU-hours."]}}